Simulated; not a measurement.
{"formula": "Mn4SbAs3", "space_group": "P-6m2", "property": "magnetic ground state among collinear orders", "method": {"name": "r²SCAN", "program": "dft", "known_error": "On metals of V to Ni other than oxides and halides in our tests, it told rightly whether a magnet has a net moment or is an antiferromagnet in 82 of 96, made strong magnets' net moments 14% too large on average, and gave moments to 13 of 22 that have no magnetic order. Its competing phases and elements may have used any of our builds. Put on one zero, their energies agreed within 0.13 meV per atom in nine of ten, but about one magnetic run in fifty ended in another state."}, "notes": ["The moments are spins alone, and a site's is that within a sphere whose radius is about 0.4 of its atom's shortest bond.", "A label such as Mn1 counts that element's sites, in the structure's order.", "The values with spin–orbit coupling rest on a further run, with no atom moved and the spins started along c. All the others leave it out.", "The polarisation is averaged over about 0.1 eV.", "Moments that are too large can reverse the polarisation's sign, as they do in iron.", "In our tests r²SCAN made most magnetic metals' net moments too large, a few by over half. A weak moment can be several times too large, and even a large one may not be real.", "r²SCAN's large moments on Mn made several metals' volumes over 5% too large in our tests."], "caution": "Some of these results are doubtful; see the notes after them.", "structure": {"cell": {"a": 3.826, "c": 11.655}, "sites": [["Mn", "2g", 0, 0, 0.139], ["Mn", "2g", 0, 0, 0.3798], ["Sb", "1c", "1/3", "2/3", 0], ["As", "1d", "1/3", "2/3", 0.5], ["As", "2i", "2/3", "1/3", 0.2576]], "relaxed_in": "r²SCAN", "starting_structure": "a calculated one, made by putting other elements into a structure from the Materials Project or the Crystallography Open Database and relaxing it with the learned potential PET-OMat"}, "values": {"magnetic_order": "ferromagnetic", "kind_of_order_is_decided_in_this_method": true, "net_moment_μB_per_formula_unit": 14.83, "magnetisation_T": 1.17, "site_moments_μB": {"Mn1": 3.77, "Mn2": 3.79, "Sb": -0.17, "As1": -0.18, "As2": -0.16}, "spin_polarisation_at_fermi_level_percent": 7, "with_spin_orbit": {"sizes_of_spin_moments_μB": {"Mn": 3.78, "Sb": 0.17, "As": 0.17}, "net_spin_moment_μB_per_formula_unit": 14.8}, "without_it_on_the_same_k_points": {"sizes_of_spin_moments_μB": {"Mn": 3.78, "Sb": 0.17, "As": 0.17}, "net_spin_moment_μB_per_formula_unit": 14.8}, "list_of_orders": [{"order": "parallel spins", "energy_meV_per_magnetic_atom": 0}, {"order": "spins opposed in all of the Mn2–Mn2 pairs at 2.80 Å, none of the Mn1–Mn2 pairs at 2.81 Å, none of the Mn1–Mn1 pairs at 3.24 Å and none at 3.83 Å", "energy_meV_per_magnetic_atom": 42}, {"order": "spins opposed in none of the Mn2–Mn2 pairs at 2.80 Å, all of the Mn1–Mn2 pairs at 2.81 Å, none of the Mn1–Mn1 pairs at 3.24 Å and none at 3.83 Å", "energy_meV_per_magnetic_atom": 49}]}, "ground_state": {"method": "r²SCAN", "program": "dft", "energy_above_hull_meV_per_atom": 27}, "notes_on_the_results": {"notes": ["By their coarse meshes of k-points, the list's energies can be several meV off.", "This is the lowest state found from 16 collinear starts. The list's distances and energies, per Mn, are from rougher runs with fewer k-points, on the structure relaxed from parallel spins. With the two compared states relaxed and with the full k-points, the best other state of short period (spins opposed in none of the Mn2–Mn2 pairs at 2.80 Å, all of Mn1–Mn2 at 2.81 Å, none of Mn1–Mn1 at 3.24 Å and none at 3.83 Å) lies 40 meV per Mn higher. An order that turns over less often, as with two layers up and two down, or unevenly, as with one spin in four, lies closer to parallel spins, at +34 meV per Mn with the full k-points, but isn't counted as the best other state. The list leaves out further states, from +60 up."]}}